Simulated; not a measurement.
{"formula": "LaRhSn", "space_group": "C2/m", "property": "electric field gradients and quadrupole couplings", "method": {"name": "r²SCAN", "program": "dft", "known_error": "In our tests on 74 crystals, 83 quadrupole couplings of various elements lay typically 10% from the measured ones, and within 25% four times in five, though small ones can be far off."}, "notes": ["The gradients are for atoms at rest. Vzz is the tensor's principal value of largest size. A coupling is the size of eQVzz/h, for the isotope's tabulated quadrupole moment Q (Stone, IAEA, INDC(NDS)-0833, 2021).", "Spin–orbit coupling is left out, which can move the gradients at and beside Sn. In our tests it moved some heavy elements' by next to nothing, and Bi's in Bi₂Se₃ by over half."], "caution": "Some of these results are doubtful; see the notes after them.", "structure": {"cell": {"a": 11.93, "b": 4.749, "c": 5.291, "beta": 101.69}, "sites": [["La", "4i", 0.1288, 0, 0.3211], ["Rh", "4i", 0.1945, 0, 0.8458], ["Sn", "4i", 0.4086, 0, 0.1812]], "relaxed_in": "r²SCAN", "starting_structure": "a calculated one from the Alexandria database"}, "values": {"sites": {"La": {"Vzz_1e21_V_per_m2": 4.59, "asymmetry": 1.0, "isotope": "139La", "quadrupole_coupling_size_MHz": 22.9, "highest_NQR_line_MHz": 4.37}, "Rh": {"Vzz_1e21_V_per_m2": 20.0, "asymmetry": 0.24}, "Sn": {"Vzz_1e21_V_per_m2": -16.0, "asymmetry": 0.75}}}, "ground_state": {"method": "r²SCAN", "program": "dft", "energy_above_hull_meV_per_atom": 0, "magnetic_order": "none"}, "notes_on_the_results": {"notes": ["At Rh and Sn, a coarser mesh of k-points may change the gradient by up to a quarter, or by 0.04 × 10²¹ V/m² where it is small.", "Where the asymmetry is near 1, Vzz's sign and axis say little."]}, "run_times": {"this_property": ["r²SCAN single point with electric field gradients, 2 runs (6 atoms): 9 s (1,452 k-points) and 16 s (2,808 k-points) on 16 vCPUs (AMD EPYC)."]}}